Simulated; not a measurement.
{"title": "HF replacing H on (*Ge)(*GeH)₂GeH, with a second HF as the proton's relay, on Ge(110), with one H on each top Ge atom", "sort": "exchange of an end group", "process": "chemical etching, by neutral molecules or atoms in a vacuum, with no ions, light or solvent", "equation": "(*Ge)(*GeH)₂GeH + HF(g) + HF(g) → (*Ge)(*GeH)₂GeF + HF(g) + H₂(g)", "notation": "A star marks an atom that is bound to the rest of the solid, a dot a dangling bond, and (g) one molecule or atom in the gas.", "surface": "Ge(110), with one H on each top Ge atom.", "molecules": ["HF, hydrogen fluoride"], "series": [{"series": "A molecule breaks one of a surface atom's bonds (the etchant: HF; the surface: Ge(110), with one H on each top Ge atom; the site: 1; the bond: to H; the atom's end groups: H; the atom's bonds to the solid: 3)", "what_changes": "the proton's relay", "here": "HF"}, {"series": "A molecule breaks one of a surface atom's bonds (the etchant: HF; the proton's relay: HF; the atom's end groups: H; the atom's bonds to the solid: 3; the kind of bond: an end group's)", "what_changes": "the surface and its site", "here": "Ge(110), with one H on each top Ge atom; site 1; (*Ge)(*GeH)₂GeH; bond to H"}], "method": {"slab": "The slab was cut from the bulk crystal, with 5 atomic layers and an H-capped back. The lowest layer and its H are held. For this record DFT relaxed all but the 24 held atoms of the slab's 84 (Ge₆₀H₂₄), in a periodic cell of 12.00 by 11.31 Å at 90° (1.36 nm²) that is 27.5 Å high. The cell's sides and the held atoms' places were set beforehand, with our DFT code, another plane-wave PAW code.", "dft": "Plane-wave PAW DFT in VASP 6.6.1, with a cutoff of 500 eV, a 2×2 mesh of k-points shifted from Γ by 0.5 and 0.5 of a step, Gaussian smearing of 0.01 eV and a dipole correction. Each gas is one molecule in a box, at the same cutoff. The PAW datasets are VASP's F_GW_new, Ge_GW, Ge_d and H_GW, whose projectors are applied in real space on slabs. Of an element's two, the one with the d shell as valence is for its atoms in the bonds that the search named, those that leave, those bound to N, O or F before the step, and a gas's. Structures were converged on r²SCAN+rVV10's own forces, to 0.03 eV/Å unless a doubt says otherwise, by our optimiser, in which a learned potential only chooses the next point. Each energy is then a single point from a fresh start, with its total moment held at a whole number. Where a closed shell on a slab had orbitals that polarise easily, or a narrow gap, a start with opposed moments was tried too, and a triplet if that won, if the gap was narrow or, in r²SCAN+rVV10, if one atom had filled and empty levels close together. A molecule with a small gap was tried at other total moments. Other methods began from r²SCAN+rVV10's moments, and on a slab kept an open shell's total. The lowest state is given, and that search can miss a lower one. The values in HSE06-D3(BJ), rev-vdW-DF2 and RPBE are such single points on r²SCAN+rVV10's structures, and not those methods' own minima or saddles. RPBE has no dispersion term, so can put a state that dispersion binds, as it does a large adsorbed molecule, far too high. Short launches in RPBE start each run, seed its spins, and print the charges of r²SCAN+rVV10's orbitals, which they then hold still. Their energies and forces, of which VASP can warn, aren't used. HSE06's exact exchange is on VASP's coarser grid (PRECFOCK = Fast), which by an estimate puts about 1% of such cases off by 0.02 to 0.05 eV, or over 10% of a small value.", "search": "Paths were searched with the potential PET-MAD (PET-MAD-S 1.6, learned from r²SCAN without spin), with D3(BJ) added. From 1 choice of reacting atoms it relaxed 179 poses with the bonds half made, tried to climb from 26 of them to saddles, and drove the bonds from 16 other starts, and found 42 paths, repeats included. 4 of the lowest paths were then tried in DFT. The record gives one that runs downhill from the gas if there is one, and otherwise the lowest, preferring those without side reactions. Each saddle has a negative curvature in DFT, and was followed down on both sides. A lower path, or another reaction altogether, may exist. Any barrier between the gas and the path's start wasn't searched for in DFT. Beside those counts, a second search from 36 new starts, with another learned potential, offered DFT two further paths. The path that is given came from it. The lowest product was also sought by a second search, from new starts.", "clusters": "A value “on a cluster” is the slab's in HSE06-D3(BJ), plus the named method's less HSE06-D3(BJ)'s on H12F2Ge4, which is cut from each structure around the reacting atoms, with H on its 7 cut bonds. A gas is its own cluster. Those runs are PySCF's, all-electron and scalar-relativistic (X2C), with density fitting and no counterpoise correction. The functionals are in x2c-TZVPPall with added diffuse functions, and the VV10 and rVV10 terms are evaluated on densities that were converged without them. CCSD(T) is on restricted Hartree–Fock orbitals in x2c-TZVPPall, with a frozen core, and without the empty natural orbitals that MP2 and HSE06 hardly fill. MP2 adds those orbitals and the step to x2c-QZVPPall with diffuse functions, without extrapolating. Whatever the cluster leaves out, such as most of a molecule's binding by dispersion, stays the hybrid's. As a test of the cut, the change from r²SCAN+rVV10 to HSE06-D3(BJ) in the barrier differs by 0.00 eV between cluster and slab, or 0% of that value. In six steps of deposition, ωB97M-V's values on a cluster lay a mean 0.07 eV (6%) from its values on the whole slab in our DFT code, mostly binding more, and 0.19 eV (25%) for one adsorption.", "zero_point_terms": "They are harmonic, from the vibrations of 11 atoms at and around the reacting bonds, with all the others held. DFT's are from central differences of 0.03 Å, which soften the turning of an X–H, so that a free H₂'s or HF's reads up to about 200i cm⁻¹. "}, "known_errors": ["Where 17 saddles from the same search were set against experiments, mostly for small molecules on silicon and metals, r²SCAN+rVV10's energy from the gas was off by 0.38 eV on average (70% of their mean size), and too low in 16. Against seven measured activation energies of eliminations from silanes, halodisilanes and germanes in the gas, r²SCAN+rVV10 with zero-point terms was off by 0.18 eV on average (8%), and missed our mark on the changes between like reactions (0.28 eV off, or about 100% of their mean size). On those molecules ωB97M-V (7%) and CCSD(T) (5%) met our marks. The highest step of one atom's removal didn't predict the measured activation energies of eight whole etches of Si and SiO₂, and missed our mark. Three of those, all by halogens or their atoms, had a stage for which no path to a stable product was found, and the other five were off by 0.8 eV on average (about 80%). These checks, and any counts of repeated searches, are from calculations in our DFT code, another code. The quickest 26 of 28 steps that were searched afresh in both codes had the same sort of outcome, though in one a search found only a part of the path. Their r²SCAN+rVV10 barriers and other energies differed by a mean 0.018 eV (under 2%), and by at most 0.05 eV but for two reaction energies (0.13 and 0.28 eV), whose searches probably found different products. The other 2 weren't compared.", "In a random 44 steps with a whole barrier, a harder search from another seed moved that by a mean 0.04 eV (3%), and lowered no highest saddle by over 0.05 eV, but in two it found only a barrier 0.3 or 0.5 eV (5 or 48%) higher. Of eight with a partial or stray path, it lowered one by 1.05 eV (75% of those barriers' mean). Of 11 with no barrier, it gave a saddle in one. ", "Energies are electronic ones, extrapolated to no smearing, with no zero-point, thermal or entropy terms and no spin–orbit coupling. They hold for this slab and coverage, and the slab's size wasn't varied for this case."], "reacting_bonds": {"mechanism_searched": "The reacting Ge atom gains F, and the H atom from which it parts gains H. The proton goes by way of a second HF, which takes it and gives up one of its own.", "site_and_mechanism": "by a relay", "bonds_to_form": ["Ge49–F85", "F87–H86", "H73–H88"], "bonds_to_break": ["F85–H86", "F87–H88", "Ge49–H73"]}, "outcome": "One saddle was found on the path.", "values": [{"quantity": "barrier", "definition": "The energy of the saddle less that of the path's start.", "eV": {"r²SCAN+rVV10": 1.23, "CCSD(T) on a cluster": 1.77, "HSE06-D3(BJ)": 1.46, "rev-vdW-DF2": 1.07, "RPBE": 1.31, "ωB97M-V on a cluster": 1.53}, "agreement": "The slab's 3 methods with dispersion span 0.39 eV, or 32% of r²SCAN+rVV10's value.", "zero_point_term_to_add_eV": {"r²SCAN+rVV10": -0.11}}, {"quantity": "saddle's energy from the gas", "definition": "The energy of the saddle less that of the reactants apart. It's negative where the saddle lies below the gas's level.", "eV": {"r²SCAN+rVV10": 0.7, "CCSD(T) on a cluster": 1.39, "HSE06-D3(BJ)": 0.98, "rev-vdW-DF2": 0.59, "RPBE": 1.13, "ωB97M-V on a cluster": 1.1}, "agreement": "The slab's 3 methods with dispersion agree on the sign, and span 0.39 eV, or 56% of r²SCAN+rVV10's value. RPBE, without dispersion, has the same sign as r²SCAN+rVV10.", "zero_point_term_to_add_eV": {"r²SCAN+rVV10": 0.01}}, {"quantity": "reverse barrier", "definition": "The energy of the saddle less that of the path's end.", "eV": {"r²SCAN+rVV10": 1.61, "CCSD(T) on a cluster": 2.06, "HSE06-D3(BJ)": 1.68, "rev-vdW-DF2": 1.51, "RPBE": 1.67, "ωB97M-V on a cluster": 1.88}, "agreement": "The slab's 3 methods with dispersion span 0.17 eV, or 11% of r²SCAN+rVV10's value.", "zero_point_term_to_add_eV": {"r²SCAN+rVV10": 0.04}}, {"quantity": "adsorption energy", "definition": "The energy of the path's start less that of the reactants apart. It's negative where the gas binds, before it reacts. Only places near the reacting sites were searched.", "eV": {"r²SCAN+rVV10": -0.53, "CCSD(T) on a cluster": -0.38, "HSE06-D3(BJ)": -0.47, "rev-vdW-DF2": -0.48, "RPBE": -0.18, "ωB97M-V on a cluster": -0.43}, "agreement": "The slab's 3 methods with dispersion agree on the sign, and span 0.06 eV, or 11% of r²SCAN+rVV10's value. RPBE, without dispersion, has the same sign as r²SCAN+rVV10.", "zero_point_term_to_add_eV": {"r²SCAN+rVV10": 0.12}}, {"quantity": "reaction energy", "definition": "The energy of the products apart less that of the reactants apart. It's negative where the step releases energy. The surface after was relaxed from this path's end, and may not be in its lowest form.", "eV": {"r²SCAN+rVV10": -0.42, "CCSD(T) on a cluster": -0.25, "HSE06-D3(BJ)": -0.23, "rev-vdW-DF2": -0.44, "RPBE": -0.34, "ωB97M-V on a cluster": -0.32}, "agreement": "The slab's 3 methods with dispersion agree on the sign, and span 0.21 eV, or 50% of r²SCAN+rVV10's value. RPBE, without dispersion, has the same sign as r²SCAN+rVV10.", "zero_point_term_to_add_eV": {"r²SCAN+rVV10": -0.12}}, {"quantity": "reaction energy before anything leaves", "definition": "The energy of the path's end less that of the reactants apart.", "eV": {"r²SCAN+rVV10": -0.91, "CCSD(T) on a cluster": -0.68, "HSE06-D3(BJ)": -0.7, "rev-vdW-DF2": -0.92, "RPBE": -0.54, "ωB97M-V on a cluster": -0.78}, "agreement": "The slab's 3 methods with dispersion agree on the sign, and span 0.22 eV, or 24% of r²SCAN+rVV10's value. RPBE, without dispersion, has the same sign as r²SCAN+rVV10.", "zero_point_term_to_add_eV": {"r²SCAN+rVV10": -0.02}}, {"quantity": "desorption energy of what leaves", "definition": "The energy of the products apart less that of the path's end. It includes the surface's relaxation afterwards, and no barrier to it was searched for.", "eV": {"r²SCAN+rVV10": 0.49, "CCSD(T) on a cluster": 0.43, "HSE06-D3(BJ)": 0.46, "rev-vdW-DF2": 0.48, "RPBE": 0.2, "ωB97M-V on a cluster": 0.46}, "agreement": "The slab's 3 methods with dispersion agree on the sign, and span 0.03 eV, or 6% of r²SCAN+rVV10's value. RPBE, without dispersion, has the same sign as r²SCAN+rVV10.", "zero_point_term_to_add_eV": {"r²SCAN+rVV10": -0.1}}], "rate_constants": {"about": "log₁₀ of rates in s⁻¹ over one saddle at one site, by harmonic transition-state theory. Each takes its method's energies, and r²SCAN+rVV10's quantum vibrations of the atoms that the zero-point terms cover, with those under 50 cm⁻¹ raised to that. The spread is that of the methods with dispersion. It isn't the whole error, since tunnelling, other paths, anharmonic motion and the other atoms' entropy are left out. None is given where a barrier is too low for the theory, or from a molecule that the method binds by under 3kT. They haven't been checked against measurements, and aren't rates of growth or etching.", "tables": [{"of": "From the path's start over the saddle. The molecule can desorb instead, so this doesn't rank gases by how readily they react.", "rates": [{"celsius": 25, "log10_per_second": {"r²SCAN+rVV10": -7.1, "CCSD(T) on a cluster": -16.2, "HSE06-D3(BJ)": -10.9, "rev-vdW-DF2": -4.3, "RPBE": null, "ωB97M-V on a cluster": -12.2}, "spread_in_decades": 11.9}, {"celsius": 250, "log10_per_second": {"r²SCAN+rVV10": 0.9, "CCSD(T) on a cluster": -4.3, "HSE06-D3(BJ)": -1.3, "rev-vdW-DF2": 2.5, "RPBE": null, "ωB97M-V on a cluster": -2.0}, "spread_in_decades": 6.8}, {"celsius": 600, "log10_per_second": {"r²SCAN+rVV10": 5.1, "CCSD(T) on a cluster": 2.0, "HSE06-D3(BJ)": 3.8, "rev-vdW-DF2": 6.0, "RPBE": null, "ωB97M-V on a cluster": 3.3}, "spread_in_decades": 4.0}]}, {"of": "Backwards from the path's end over the saddle. The molecule can desorb instead, so this doesn't rank gases by how readily they react.", "rates": [{"celsius": 25, "log10_per_second": {"r²SCAN+rVV10": -17.3, "CCSD(T) on a cluster": -25.0, "HSE06-D3(BJ)": -18.4, "rev-vdW-DF2": -15.6, "RPBE": -18.3, "ωB97M-V on a cluster": -21.8}, "spread_in_decades": 9.4}, {"celsius": 250, "log10_per_second": {"r²SCAN+rVV10": -6.0, "CCSD(T) on a cluster": -10.4, "HSE06-D3(BJ)": -6.6, "rev-vdW-DF2": -5.0, "RPBE": null, "ωB97M-V on a cluster": -8.6}, "spread_in_decades": 5.4}, {"celsius": 600, "log10_per_second": {"r²SCAN+rVV10": -0.2, "CCSD(T) on a cluster": -2.8, "HSE06-D3(BJ)": -0.5, "rev-vdW-DF2": 0.4, "RPBE": null, "ωB97M-V on a cluster": -1.7}, "spread_in_decades": 3.2}]}]}, "notes": ["A separate search over sites and conformers found no product of this equation alone that lies more than 0.05 eV below this path's."], "states": {"about": "All of these are r²SCAN+rVV10's, unless a key names another method. An atom's number is its place in the cell, and a bonded neighbour is any atom within about 1.3 times the sum of the covalent radii, which at a saddle can be a mere contact. Energies count from the surface before the step, with any arriving gas far away. An imaginary wavenumber is from DFT's curvature along a direction that the optimiser's model gave, so its size is roughly a lower limit. Stiff vibrations are the harmonic ones above 1300 cm⁻¹, of the atoms around the reacting bonds alone. A slab's gap and edges are those of the whole thin slab at its k-points, surface states and underside included, so they aren't the material's own. Those points omit Γ, so they can overstate even the slab's gap, and serve only to compare states. Where a molecule has no bound empty level, its LUMO is a state of its box. The dipole is the whole cell's, and is positive where its positive end is on top. Bader's charges are left out where their basins were doubtful, and on a slab with covalent bonds between like atoms, where their signs can mislead. Hirshfeld's are on another scale, and are usually several times smaller. ", "in_order": [{"state": "the surface before the step", "is": "a minimum", "lengths_Å": {"Ge49–H73": 1.54}, "stiff_vibrations_per_cm": [2040, 2063, 2066], "bonded_neighbours_Å": {"Ge49": "H73 1.54, Ge57 2.43, Ge55 2.43, Ge45 2.44", "H73": "Ge49 1.54"}, "hirshfeld_charges_e": {"Ge49": 0.06, "H73": -0.06}, "gap_eV": {"r²SCAN+rVV10": 2.13, "HSE06-D3(BJ)": 2.47}, "band_edges_from_the_vacuum_eV": {"r²SCAN+rVV10": {"highest_filled": -4.97, "lowest_empty": -2.84}, "HSE06-D3(BJ)": {"highest_filled": -5.15, "lowest_empty": -2.68}}, "dipole_e_Å": -0.01}, {"state": "the first arriving gas", "is": "a molecule of HF", "lengths_Å": {"F85–H86": 0.92}, "stiff_vibrations_per_cm": [4055], "bonded_neighbours_Å": {"F85": "H86 0.92", "H86": "F85 0.92"}, "hirshfeld_charges_e": {"F85": -0.22, "H86": 0.22}, "homo_lumo_gap_eV": {"r²SCAN+rVV10": 9.72, "HSE06-D3(BJ)": 10.73}}, {"state": "the second arriving gas", "is": "a molecule of HF", "lengths_Å": {"F87–H88": 0.92}, "stiff_vibrations_per_cm": [4055], "bonded_neighbours_Å": {"F87": "H88 0.92", "H88": "F87 0.92"}, "hirshfeld_charges_e": {"F87": -0.22, "H88": 0.22}, "homo_lumo_gap_eV": {"r²SCAN+rVV10": 9.72, "HSE06-D3(BJ)": 10.73}}, {"state": "the path's start", "is": "a minimum", "energy_eV": -0.53, "lengths_Å": {"Ge49–F85": 4.14, "F87–H86": 1.69, "H73–H88": 1.56, "F85–H86": 0.94, "F87–H88": 0.94, "Ge49–H73": 1.57}, "stiff_vibrations_per_cm": [1881, 2094, 2096, 3501, 3740], "bonded_neighbours_Å": {"Ge49": "H73 1.57, Ge57 2.43, Ge55 2.44, Ge45 2.44", "H73": "Ge49 1.57", "F85": "H86 0.94", "H86": "F85 0.94", "F87": "H88 0.94", "H88": "F87 0.94"}, "hirshfeld_charges_e": {"Ge49": 0.06, "H73": -0.06, "F85": -0.22, "H86": 0.14, "F87": -0.15, "H88": 0.15}, "gap_eV": {"r²SCAN+rVV10": 2.13, "HSE06-D3(BJ)": 2.47}, "dipole_e_Å": -0.3}, {"state": "the saddle", "is": "a saddle", "energy_eV": 0.7, "lengths_Å": {"Ge49–F85": 2.19, "F87–H86": 1.12, "H73–H88": 0.87, "F85–H86": 1.16, "F87–H88": 1.36, "Ge49–H73": 1.86}, "angles_deg": {"H86–F85–Ge49": 110, "H73–Ge49–F85": 76, "F85–H86–F87": 163, "H88–F87–H86": 82, "F87–H88–H73": 166, "Ge49–H73–H88": 123}, "imaginary_wavenumber_per_cm": 746, "stiff_vibrations_per_cm": [1386, 1663, 2095, 2099, 2644], "bonded_neighbours_Å": {"Ge49": "H73 1.86, F85 2.19, Ge55 2.43, Ge57 2.43, Ge45 2.50", "H73": "H88 0.87, Ge49 1.86", "F85": "H86 1.16, Ge49 2.19", "H86": "F87 1.12, F85 1.16", "F87": "H86 1.12", "H88": "H73 0.87"}, "hirshfeld_charges_e": {"Ge49": 0.18, "H73": -0.06, "F85": -0.21, "H86": 0.11, "F87": -0.2, "H88": 0.04}, "gap_eV": {"r²SCAN+rVV10": 1.74, "HSE06-D3(BJ)": 2.12}, "dipole_e_Å": -0.43}, {"state": "the path's end", "is": "a minimum", "energy_eV": -0.91, "lengths_Å": {"Ge49–F85": 1.82, "F87–H86": 0.94, "H73–H88": 0.75, "F85–H86": 1.61, "F87–H88": 3.31, "Ge49–H73": 4.68}, "stiff_vibrations_per_cm": [2076, 2089, 3566, 4349], "bonded_neighbours_Å": {"Ge49": "F85 1.82, Ge57 2.43, Ge45 2.43, Ge55 2.44", "H73": "H88 0.75", "F85": "Ge49 1.82", "H86": "F87 0.94", "F87": "H86 0.94", "H88": "H73 0.75"}, "hirshfeld_charges_e": {"Ge49": 0.18, "H73": -0.01, "F85": -0.19, "H86": 0.13, "F87": -0.23, "H88": 0.0}, "gap_eV": {"r²SCAN+rVV10": 2.1, "HSE06-D3(BJ)": 2.45}, "dipole_e_Å": -0.38}, {"state": "the surface after the step", "is": "a minimum", "lengths_Å": {"Ge49–F85": 1.78}, "stiff_vibrations_per_cm": [2069, 2076], "bonded_neighbours_Å": {"Ge49": "F85 1.78, Ge55 2.44, Ge45 2.44, Ge57 2.44", "F85": "Ge49 1.78"}, "hirshfeld_charges_e": {"Ge49": 0.18, "F85": -0.25}, "gap_eV": {"r²SCAN+rVV10": 2.13, "HSE06-D3(BJ)": 2.48}, "band_edges_from_the_vacuum_eV": {"r²SCAN+rVV10": {"highest_filled": -5.18, "lowest_empty": -3.05}, "HSE06-D3(BJ)": {"highest_filled": -5.36, "lowest_empty": -2.88}}, "dipole_e_Å": -0.17}, {"state": "the first leaving gas", "is": "a molecule of HF", "lengths_Å": {"F87–H86": 0.92}, "stiff_vibrations_per_cm": [4055], "bonded_neighbours_Å": {"H86": "F87 0.92", "F87": "H86 0.92"}, "hirshfeld_charges_e": {"H86": 0.22, "F87": -0.22}, "homo_lumo_gap_eV": {"r²SCAN+rVV10": 9.72, "HSE06-D3(BJ)": 10.73}}, {"state": "the second leaving gas", "is": "a molecule of H₂", "lengths_Å": {"H73–H88": 0.74}, "stiff_vibrations_per_cm": [4375], "bonded_neighbours_Å": {"H73": "H88 0.74", "H88": "H73 0.74"}, "hirshfeld_charges_e": {"H73": 0.0, "H88": 0.0}, "homo_lumo_gap_eV": {"r²SCAN+rVV10": 10.86, "HSE06-D3(BJ)": 11.46}}]}, "structures": {"about": "Positions in Å of the reacting groups and the atoms that hold them, with the vacuum along +z. The minima and saddles are r²SCAN+rVV10's. The slab is periodic in its plane, so two bonded atoms may be printed a cell apart.", "the path's start": "Ge45 5.99 -0.02 13.21; Ge49 5.99 1.46 15.15; Ge55 3.97 2.83 15.21; Ge57 8.01 2.82 15.21; H73 6.00 0.52 16.41; F85 5.98 4.20 18.25; H86 5.72 3.32 18.43; F87 5.32 1.67 18.53; H88 5.56 1.23 17.73", "the saddle": "Ge45 6.00 0.03 13.24; Ge49 6.00 1.55 15.23; Ge55 3.94 2.84 15.24; Ge57 8.07 2.84 15.23; H73 5.98 -0.15 16.00; F85 6.03 1.94 17.38; H86 5.93 0.94 17.96; F87 5.84 -0.14 18.22; H88 5.91 -0.27 16.86", "the path's end": "Ge45 6.00 -0.03 13.19; Ge49 6.01 1.48 15.10; Ge55 3.96 2.79 15.26; Ge57 8.03 2.83 15.21; H73 6.13 -1.92 18.30; F85 6.10 0.35 16.53; H86 4.89 0.53 17.57; F87 4.10 0.77 18.03; H88 5.62 -2.06 18.84"}, "run_times": ["search for the step's paths with the learned potential PET-MAD and D3(BJ) (88 atoms): 1,183 s on 16 vCPUs (AMD EPYC).", "starts for a second search with the learned potential PET-MAD and D3(BJ) (88 atoms): 238 s on 8 vCPUs (AMD EPYC).", "searches for saddles and their ends with a learned potential, and not DFT (88 atoms): 72 s on one shared H100.", "single points on a second search's paths with the learned potential PET-MAD and D3(BJ) (88 atoms): 45 s on 4 vCPUs (AMD EPYC).", "search for the lowest product with the learned potential PET-MAD and D3(BJ), 2 runs (86 to 88 atoms): 96 to 115 s each on 16 vCPUs (AMD EPYC).", "first guesses at the step's saddles with the learned potential PET-MAD and D3(BJ) (86 atoms): 165 s on 16 vCPUs (AMD EPYC).", "relaxations with a learned potential, and not DFT (84 atoms): 10 s on one shared H100.", "checks of the proposed structures with the learned potential PET-MAD and D3(BJ) (86 atoms): 22 s on 8 vCPUs (AMD EPYC).", "single points of a molecule or a capped cluster in HSE06-D3(BJ), ωB97M-V, r²SCAN+rVV10, in a triple-zeta basis, in PySCF, 8 runs (2 to 18 atoms): 6 to 178 s each on 8 vCPUs (AMD EPYC, Intel Xeon).", "CCSD(T) of a molecule or a capped cluster in a triple-zeta basis, with MP2 in a quadruple-zeta one, in PySCF, 5 runs (14 to 18 atoms): 302 to 2,061 s each on 16 vCPUs (AMD EPYC).", "CCSD(T) of a molecule or a capped cluster in a triple-zeta basis, with MP2 in a quadruple-zeta one, in PySCF, 3 runs (2 atoms): 5 to 10 s each on 8 vCPUs (AMD EPYC, Intel Xeon)."]}